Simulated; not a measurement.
{"series": "the N vacancy in a stack of h-BN on monolayer WSe₂, by its depth at interface 1, monolayer WSe₂ under h-BN", "what_changes": "its depth, and with it the local bonds and strain, and the potential of any built-in field, which in a glass is an accident of this small cell", "about": "These values are gathered from the members' own records, and the series may have further members that aren't given here. A pair of members is compared in the methods that have both. The methods disagree on it if two put it in opposite orders, each by more than any stated margin, and it's otherwise too close to tell if one is within that margin. Signs are counted likewise. A percentage is null where the mean size is within the margin. Agreement between methods doesn't show that they're right.", "quantities": [{"quantity": "the level +1/0, in eV over the valence edge of monolayer WSe₂", "methods_and_checks": ["Plane-wave PAW DFT, with waves that fade out about a cutoff of 510 eV and end at 561, the one k-point (¼, ¼, ¼) and 0.01 eV of Gaussian smearing. The meta-GGA r²SCAN and the screened hybrid HSE06 each relaxed all the atoms, at a fixed lattice. In this stack r²SCAN has rVV10 and HSE06 has D3(BJ), and the others have no dispersion. In the model that corrects for periodic images, the sheet has its bulk crystal's permittivities over one layer's spacing, and a further 0.6 Å of vacuum, with smoothed edges, parts it from the insulator on each side. That width was fitted to the far atoms' potentials in 58 charged states of such stacks with glasses, and in five with h-BN. Each cell is a periodic stack of 200 to 350 atoms or so, and a charge's images are corrected for in a model of layered dielectrics. Each charge has the lowest form that a search found near that site with the charge kept at the defect. Where a level lies outside the stack's gap, one of its charges is only metastable, and may lie several eV over a form that gives its carrier to the bands. A layer's band edges are calculated apart, in the same functional on a k-mesh, and lined up by the potential at its inner atoms. They are the bulk material's, and lack a thin layer's confinement, though a monolayer's are those of the lone sheet. A crystal's have r²SCAN's shift from spin–orbit coupling, which nothing else has, and a glass's lie in the tails of its bands. Against 10 measured levels of dangling bonds at Si and SiC under SiO₂, HSE06 was 0.58 eV off on average (28% of the gap). That failed our check, as it did no better between like cases than predicting no change. On Si its +1/0 levels were on average 0.31 eV too low (28%), and its 0/−1 levels 0.13 eV too high (12%). On SiC those of a C adatom over a second-layer C, which may not be the measured centre, were 2.01 eV too high (62%). Against 46 measured levels of main-group defects in bulk crystals, placed in the middle of such stacks' channels, HSE06 gave a value for 43, and was 0.13 eV off on average (7% of the gap). That missed our marks, but beat predicting no change between like cases. Against 24 measured levels of transition metals placed likewise, HSE06 was 0.18 eV off on average (13% of the gap). That passed our check. Against 9 measured levels in insulators, which are less surely assigned, HSE06 gave a value for 7, and was 0.54 eV off on average (8% of the insulator's calculated gap), mostly too low. That missed our marks, but beat predicting no change between like cases. Against 36 measured valence offsets at insulators, HSE06 was 0.73 eV off on average (36% of their size), mostly too low. That missed our marks, but beat predicting no change between like cases. HSE06's isotropic hyperfine couplings were a median of 22% from 9 measured ones. That missed our marks, but beat predicting no change between like cases."], "members": [{"member": "1.9 Å into the h-BN from interface 1, monolayer WSe₂ under h-BN (at N173, which was bonded to three B)", "note": "In HSE06's charge +1, 0 and −1 the whole sheet has slid along the film, as only so small a cell allows. That is in its energy. In HSE06's charge +1, 0 and −1 the atoms that have moved or rebonded reach nearly or right across the cell, so that form may need its own periodic images. ", "HSE06": 1.67, "HISS": 1.91, "TASK": 1.66, "r²SCAN": 1.44}, {"member": "5.1 Å into the h-BN from interface 1, monolayer WSe₂ under h-BN (at N150, which was bonded to three B)", "note": "In HSE06's charge +1 the whole sheet has slid along the film, as only so small a cell allows. That is in its energy.", "HSE06": 1.72, "HISS": 1.98, "TASK": 1.72, "r²SCAN": 1.52}], "agreement": {"margin": 0.05, "HISS against HSE06": {"on_each_member's_sign": {"agree": 2, "disagree": 0}, "on_each_pair's_order": {"agree": 0, "disagree": 0, "too_close_to_tell": 1}, "mean_difference": 0.25, "mean_absolute_difference_as_percent_of_the_mean_size": 14.7, "mean_absolute_difference_in_changes_between_members_as_percent_of_their_mean_size": 40.0}, "TASK against HSE06": {"on_each_member's_sign": {"agree": 2, "disagree": 0}, "on_each_pair's_order": {"agree": 0, "disagree": 0, "too_close_to_tell": 1}, "mean_difference": -0.005, "mean_absolute_difference_as_percent_of_the_mean_size": 0.3, "mean_absolute_difference_in_changes_between_members_as_percent_of_their_mean_size": 20.0}, "r²SCAN against HSE06": {"on_each_member's_sign": {"agree": 2, "disagree": 0}, "on_each_pair's_order": {"agree": 0, "disagree": 0, "too_close_to_tell": 1}, "mean_difference": -0.215, "mean_absolute_difference_as_percent_of_the_mean_size": 12.7, "mean_absolute_difference_in_changes_between_members_as_percent_of_their_mean_size": 60.0}}}, {"quantity": "the formation energy of charge +1, in eV, with atoms exchanged with their elements and the Fermi level at the valence edge of monolayer WSe₂", "methods_and_checks": ["Plane-wave PAW DFT, with waves that fade out about a cutoff of 510 eV and end at 561, the one k-point (¼, ¼, ¼) and 0.01 eV of Gaussian smearing. The meta-GGA r²SCAN and the screened hybrid HSE06 each relaxed all the atoms, at a fixed lattice. In this stack r²SCAN has rVV10 and HSE06 has D3(BJ), and the others have no dispersion. In the model that corrects for periodic images, the sheet has its bulk crystal's permittivities over one layer's spacing, and a further 0.6 Å of vacuum, with smoothed edges, parts it from the insulator on each side. That width was fitted to the far atoms' potentials in 58 charged states of such stacks with glasses, and in five with h-BN. Each cell is a periodic stack of 200 to 350 atoms or so, and a charge's images are corrected for in a model of layered dielectrics. Each charge has the lowest form that a search found near that site with the charge kept at the defect. Where a level lies outside the stack's gap, one of its charges is only metastable, and may lie several eV over a form that gives its carrier to the bands. A layer's band edges are calculated apart, in the same functional on a k-mesh, and lined up by the potential at its inner atoms. They are the bulk material's, and lack a thin layer's confinement, though a monolayer's are those of the lone sheet. A crystal's have r²SCAN's shift from spin–orbit coupling, which nothing else has, and a glass's lie in the tails of its bands. Against 10 measured levels of dangling bonds at Si and SiC under SiO₂, HSE06 was 0.58 eV off on average (28% of the gap). That failed our check, as it did no better between like cases than predicting no change. On Si its +1/0 levels were on average 0.31 eV too low (28%), and its 0/−1 levels 0.13 eV too high (12%). On SiC those of a C adatom over a second-layer C, which may not be the measured centre, were 2.01 eV too high (62%). Against 46 measured levels of main-group defects in bulk crystals, placed in the middle of such stacks' channels, HSE06 gave a value for 43, and was 0.13 eV off on average (7% of the gap). That missed our marks, but beat predicting no change between like cases. Against 24 measured levels of transition metals placed likewise, HSE06 was 0.18 eV off on average (13% of the gap). That passed our check. Against 9 measured levels in insulators, which are less surely assigned, HSE06 gave a value for 7, and was 0.54 eV off on average (8% of the insulator's calculated gap), mostly too low. That missed our marks, but beat predicting no change between like cases. Against 36 measured valence offsets at insulators, HSE06 was 0.73 eV off on average (36% of their size), mostly too low. That missed our marks, but beat predicting no change between like cases. HSE06's isotropic hyperfine couplings were a median of 22% from 9 measured ones. That missed our marks, but beat predicting no change between like cases."], "members": [{"member": "1.9 Å into the h-BN from interface 1, monolayer WSe₂ under h-BN (at N173, which was bonded to three B)", "note": "In HSE06's charge +1, 0 and −1 the whole sheet has slid along the film, as only so small a cell allows. That is in its energy. In HSE06's charge +1, 0 and −1 the atoms that have moved or rebonded reach nearly or right across the cell, so that form may need its own periodic images. ", "HSE06": 6.51, "HISS": 6.61, "r²SCAN": 6.43}, {"member": "5.1 Å into the h-BN from interface 1, monolayer WSe₂ under h-BN (at N150, which was bonded to three B)", "note": "In HSE06's charge +1 the whole sheet has slid along the film, as only so small a cell allows. That is in its energy.", "HSE06": 6.57, "HISS": 6.66, "r²SCAN": 6.49}], "agreement": {"margin": 0.05, "all methods": {"on_each_member's_sign": {"agree": 2, "disagree": 0}, "on_each_pair's_order": {"agree": 0, "disagree": 0, "too_close_to_tell": 1}}, "HISS against HSE06": {"on_each_member's_sign": {"agree": 2, "disagree": 0}, "on_each_pair's_order": {"agree": 0, "disagree": 0, "too_close_to_tell": 1}, "mean_difference": 0.095, "mean_absolute_difference_as_percent_of_the_mean_size": 1.5, "mean_absolute_difference_in_changes_between_members_as_percent_of_their_mean_size": 16.7}, "r²SCAN against HSE06": {"on_each_member's_sign": {"agree": 2, "disagree": 0}, "on_each_pair's_order": {"agree": 1, "disagree": 0}, "mean_difference": -0.08, "mean_absolute_difference_as_percent_of_the_mean_size": 1.2, "mean_absolute_difference_in_changes_between_members_as_percent_of_their_mean_size": 0.0}}}, {"quantity": "the formation energy of charge 0, in eV, with atoms exchanged with their elements", "methods_and_checks": ["Plane-wave PAW DFT, with waves that fade out about a cutoff of 510 eV and end at 561, the one k-point (¼, ¼, ¼) and 0.01 eV of Gaussian smearing. The meta-GGA r²SCAN and the screened hybrid HSE06 each relaxed all the atoms, at a fixed lattice. In this stack r²SCAN has rVV10 and HSE06 has D3(BJ), and the others have no dispersion. In the model that corrects for periodic images, the sheet has its bulk crystal's permittivities over one layer's spacing, and a further 0.6 Å of vacuum, with smoothed edges, parts it from the insulator on each side. That width was fitted to the far atoms' potentials in 58 charged states of such stacks with glasses, and in five with h-BN. Each cell is a periodic stack of 200 to 350 atoms or so, and a charge's images are corrected for in a model of layered dielectrics. Each charge has the lowest form that a search found near that site with the charge kept at the defect. Where a level lies outside the stack's gap, one of its charges is only metastable, and may lie several eV over a form that gives its carrier to the bands. A layer's band edges are calculated apart, in the same functional on a k-mesh, and lined up by the potential at its inner atoms. They are the bulk material's, and lack a thin layer's confinement, though a monolayer's are those of the lone sheet. A crystal's have r²SCAN's shift from spin–orbit coupling, which nothing else has, and a glass's lie in the tails of its bands. Against 10 measured levels of dangling bonds at Si and SiC under SiO₂, HSE06 was 0.58 eV off on average (28% of the gap). That failed our check, as it did no better between like cases than predicting no change. On Si its +1/0 levels were on average 0.31 eV too low (28%), and its 0/−1 levels 0.13 eV too high (12%). On SiC those of a C adatom over a second-layer C, which may not be the measured centre, were 2.01 eV too high (62%). Against 46 measured levels of main-group defects in bulk crystals, placed in the middle of such stacks' channels, HSE06 gave a value for 43, and was 0.13 eV off on average (7% of the gap). That missed our marks, but beat predicting no change between like cases. Against 24 measured levels of transition metals placed likewise, HSE06 was 0.18 eV off on average (13% of the gap). That passed our check. Against 9 measured levels in insulators, which are less surely assigned, HSE06 gave a value for 7, and was 0.54 eV off on average (8% of the insulator's calculated gap), mostly too low. That missed our marks, but beat predicting no change between like cases. Against 36 measured valence offsets at insulators, HSE06 was 0.73 eV off on average (36% of their size), mostly too low. That missed our marks, but beat predicting no change between like cases. HSE06's isotropic hyperfine couplings were a median of 22% from 9 measured ones. That missed our marks, but beat predicting no change between like cases."], "members": [{"member": "1.9 Å into the h-BN from interface 1, monolayer WSe₂ under h-BN (at N173, which was bonded to three B)", "note": "In HSE06's charge +1, 0 and −1 the whole sheet has slid along the film, as only so small a cell allows. That is in its energy. In HSE06's charge +1, 0 and −1 the atoms that have moved or rebonded reach nearly or right across the cell, so that form may need its own periodic images. ", "HSE06": 8.18, "HISS": 8.52, "r²SCAN": 7.87}, {"member": "5.1 Å into the h-BN from interface 1, monolayer WSe₂ under h-BN (at N150, which was bonded to three B)", "note": "In HSE06's charge +1 the whole sheet has slid along the film, as only so small a cell allows. That is in its energy.", "HSE06": 8.29, "HISS": 8.65, "r²SCAN": 8.0}], "agreement": {"margin": 0.05, "all methods": {"on_each_member's_sign": {"agree": 2, "disagree": 0}, "on_each_pair's_order": {"agree": 1, "disagree": 0}}, "HISS against HSE06": {"on_each_member's_sign": {"agree": 2, "disagree": 0}, "on_each_pair's_order": {"agree": 1, "disagree": 0}, "mean_difference": 0.35, "mean_absolute_difference_as_percent_of_the_mean_size": 4.3, "mean_absolute_difference_in_changes_between_members_as_percent_of_their_mean_size": 18.2}, "r²SCAN against HSE06": {"on_each_member's_sign": {"agree": 2, "disagree": 0}, "on_each_pair's_order": {"agree": 1, "disagree": 0}, "mean_difference": -0.3, "mean_absolute_difference_as_percent_of_the_mean_size": 3.6, "mean_absolute_difference_in_changes_between_members_as_percent_of_their_mean_size": 18.2}}}]}